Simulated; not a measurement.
{"material": "amorphous Ta₆₇Zn₂₇Si₆ oxide", "family": "optical oxide films and glasses", "design": {"base": "Ta", "second": "Si", "second_percent": 6, "third": "Zn", "third_percent": 27, "fourth": null, "fourth_percent": 0}, "nominal_atomic_percent": {"O": 67.37, "Si": 1.96, "Ta": 21.86, "Zn": 8.81}, "method": "The learned potential PET-MAD-S 1.6 cooled 6 melts of about 101 atoms (starting temperature 4100 to 4400 K) at 90 to 97 K/ps, with its pressure corrected to DFT's, to 45% of their starting temperature, and then to 300 K in a few ps. r²SCAN+rVV10 then relaxed each glass's atoms and volume at 0 K. Springs kept the hot anions from pairing. So fast a quench leaves more disorder than a real glass has, and the composition may really crystallise or unmix. VASP then calculated the cells in r²SCAN+rVV10 at one k-point, without spin. A cell counts as relaxed if no force is over 0.15 eV/Å. A learned potential proposes how the ions follow a strain or a field, and directions in which it slides are pinned. That can leave one cell's modulus a fifth too high. The moduli are Voigt's averages, an upper bound. Neighbours are counted within 1.32 times the cation's usual distance to its three nearest anions, and their means are over the cations. The mean bond length averages each kind of bond's median. The formation energy is from the elements' crystals and molecules, whose runs had their own cutoff and k-meshes, with no correction. The electrons' responses are plain r²SCAN's. The spectrum is of independent electrons on a finer mesh, with the empty bands raised by HSE06's shift. Tauc's line is fitted where α is 30,000 to 200,000 per cm, and no gap is given where it ends well below the cells' lowest transitions. The index is at 633 nm, from ε∞ in a finite field, with that spectrum's dispersion.", "check_against_measurements": {"summary": "Against measurements on dense films and bulk glasses of oxides and oxynitrides, this method's mean error, and its root-mean-square error in a change, were: density 1% low and 5% (45 cases); Young's modulus 18% low and 21% (29 cases); index 1% high and 3% (34 cases); dielectric constant κ 3% low and 37% (76 cases); Tauc gap 13% low and 23% (31 cases, and 1 with no value). Over amorphous materials of all sorts, they were 1% high and 2% for 50 bond lengths, and 1% high and 13% for 53 coordination numbers. No formation energy or thermal conductivity was compared.", "properties": {"density": {"bar": "met", "least_change_taken_as_resolved": "12%"}, "Young's modulus": {"bar": "missed, with an error in a change of 21% (23% among films), against a bar of 11% and 64% for predicting no change", "least_change_taken_as_resolved": "26%"}, "refractive index": {"bar": "missed, with an error in a change of 4.1% among films, against a bar of 3.5% and 19% for predicting no change", "least_change_taken_as_resolved": "7%"}, "dielectric constant κ": {"bar": "missed, with an error in a change of 37% (45% among films), against a bar of 15% and 90% for predicting no change", "least_change_taken_as_resolved": "57%"}, "Tauc gap": {"bar": "missed, with an error in a change of 23%, against a bar of 9% and 39% for predicting no change", "least_change_taken_as_resolved": "26%"}, "mean bond length": {"bar": "missed, with an error in a change of 2.7% among films, against a bar of 2% and 22% for predicting no change", "least_change_taken_as_resolved": "4%"}, "mean coordination number": {"bar": "missed, with an error in a change of 13% (15% among films), against a bar of 10% and 69% for predicting no change", "least_change_taken_as_resolved": "17%"}}}, "density_g_per_cm3": {"mean": 7.013, "standard_error": 0.09, "cells": 6}, "youngs_modulus_gpa": {"mean": 90.257, "standard_error": 5.508, "cells": 6}, "refractive_index": {"mean": 2.03, "standard_error": 0.016, "cells": 4}, "static_dielectric_constant": {"mean": 16.184, "standard_error": 0.918, "cells": 4}, "tauc_gap_ev": {"mean": 4.756, "standard_error": 0.065, "cells": 4}, "mean_coordination": {"mean": 5.274, "standard_error": 0.037, "cells": 6}, "mean_bond_length_angstrom": {"mean": 1.961, "standard_error": 0.003, "cells": 6}, "formation_energy_ev_per_atom": {"mean": -2.772, "standard_error": 0.009, "cells": 6}, "reuss_lower_bound_on_youngs_modulus_gpa": 78.535, "neighbours": {"O": {"Si": {"number": 0.12, "median_distance_angstrom": 1.631}, "Ta": {"number": 1.865, "median_distance_angstrom": 1.972}, "Zn": {"number": 0.568, "median_distance_angstrom": 1.992}}, "Si": {"O": {"number": 4.083, "median_distance_angstrom": 1.631}}, "Ta": {"O": {"number": 5.75, "median_distance_angstrom": 1.972}}, "Zn": {"O": {"number": 4.358, "median_distance_angstrom": 1.992}}}, "spectrum": {"note": "Near and below the gap it includes the defect states that so fast a quench leaves.", "photon_energy_ev": [3.8, 4.3, 4.8, 5.3, 5.8, 6.3, 6.8, 7.3, 7.8], "epsilon_2": [0.0, 0.0, 0.069, 0.671, 2.484, 4.278, 5.005, 5.008, 4.605]}, "notes_on_the_results": {"remarks": ["HSE06's highest filled and lowest empty levels at Γ, which may be a defect's, lie 4.57, 4.62, 4.57, 4.73 eV apart in the cells. It puts the six levels on each side of the gap 1.11 eV further apart, on average, than r²SCAN does.", "Tauc's line is fitted to the cells' mean r²SCAN spectrum of independent electrons, raised by that much, where α is 30,000 to 200,000 cm⁻¹. α first reaches 10,000 cm⁻¹ at 4.90 eV and 100,000 cm⁻¹ at 5.45 eV.", "The cells' own indices are 2.043, 1.997, 2.067, 2.013, and those cells' mean density is 6.925 g/cm³."]}, "run_times": ["melt and quench on the learned potential PET-MAD-S 1.6 (with VASP's single points, to correct its pressure), 6 runs (99 to 101 atoms): 7,165 to 11,946 s each on 4 vCPUs (AMD EPYC).", "r²SCAN+rVV10 relaxation in VASP, 6 runs (99 to 101 atoms): 848 to 3,484 s each on 16 vCPUs (AMD EPYC, Intel Xeon).", "r²SCAN response to a field in VASP, 4 runs (101 atoms): 1,487 to 3,888 s each on 16 vCPUs (AMD EPYC, Intel Xeon).", "r²SCAN+rVV10 force constants in VASP, 4 runs (101 atoms): 1,377 to 2,824 s each on 16 vCPUs (AMD EPYC, Intel Xeon).", "r²SCAN+rVV10 elastic constants in VASP, 6 runs (99 to 101 atoms): 2,060 to 3,303 s each on 16 vCPUs (AMD EPYC, Intel Xeon).", "HSE06 levels in VASP, 4 runs (101 atoms): 309 to 729 s each on 16 vCPUs (AMD EPYC, Intel Xeon).", "r²SCAN optical spectrum in VASP, 4 runs (101 atoms): 667 to 1,060 s each on 16 vCPUs (AMD EPYC, Intel Xeon)."]}